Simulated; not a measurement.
{"formula": "Pd3GeBi2", "space_group": "Cmc2_1", "property": "relaxed structure and formation energy", "method": {"name": "r²SCAN", "program": "dft", "known_error": "On compounds other than oxides and halides in our tests, it missed measured formation enthalpies by 0.06 eV per atom and volumes by 1.6% on average. Its competing phases and elements may have used any of our builds. Put on one zero, their energies agreed within 0.13 meV per atom in nine of ten, but about one magnetic run in fifty ended in another state."}, "notes": ["A learned potential took the relaxation's first steps, and DFT finished it. No distortion of lower symmetry was looked for, except any that an order of spins or orbitals brings, so the crystal may be unstable against one.", "The hull is built from a list of measured and predicted phases of these elements, in the same method. Most of those were relaxed by a learned potential and then loosely by DFT, which in a few left the potential's cell as it was.", "In our tests the cohesive energies of 22 transition metals missed by 0.4 eV per atom on average, and a compound carries its elements' errors in proportion.", "Without spin–orbit coupling, which lowers free atoms of Tl, Pb, Bi and Po, the cohesive energy is too high.", "The states at the Fermi level are averaged over about 0.1 eV.", "A label such as Pd1 counts that element's sites, in the structure's order.", "The formation energy is relative to fcc Pd (ferromagnetic in r²SCAN, unlike the real metal; the moments lower that metal by about 10 meV per Pd atom), diamond Ge and rhombohedral Bi.", "Our list of phases has no other structure of this formula, so none was compared."], "structure": {"cell": {"a": 12.043, "b": 6.871, "c": 5.893}, "sites": [["Pd", "4a", 0, 0.0561, 0], ["Pd", "8b", 0.1216, 0.4524, 0.0223], ["Ge", "4a", 0, 0.3, 0.3197], ["Bi", "8b", 0.172, 0.1707, 0.6989]], "relaxed_in": "r²SCAN", "before_relaxation": {"source": "a calculated one from the Alexandria database", "space_group": "Cmc2_1", "cell": {"a": 12.167, "b": 6.913, "c": 5.924}, "sites": [["Pd", "4a", 0, 0.0574, 0], ["Pd", "8b", 0.1219, 0.4541, 0.019], ["Ge", "4a", 0, 0.2997, 0.3188], ["Bi", "8b", 0.1738, 0.1675, 0.7008]]}}, "values": {"formation_energy_eV_per_atom": -0.328, "energy_above_hull_meV_per_atom": 40, "cohesive_energy_eV_per_atom": 3.79, "band_gap_eV": 0.0, "states_at_fermi_level_per_eV_per_atom": 0.31, "unenhanced_sommerfeld_coefficient_mJ_per_K2_per_mol_of_atoms": 0.73, "density_g_per_cm3": 11.03, "volume_Å3_per_atom": 20.32, "magnetic_order": "none", "formation_energy_with_spin_orbit_eV_per_atom": -0.289, "band_gap_with_spin_orbit_eV": 0.0, "states_at_fermi_level_with_spin_orbit_per_eV_per_atom": 0.37, "dimensions_of_bonding": 3, "is_polar": true, "nearest_neighbours_Å": {"Pd–Ge": 2.51, "Pd–Bi": 2.78}, "neighbours": {"Pd1": "2 Ge at 2.52 and 2.67 Å, 4 Bi at 2.84 Å and 4 Pd (2 at 3.05 and 2 at 3.09 Å)", "Pd2": "2 Ge at 2.51 and 2.54 Å, 4 Bi (3 at 2.78 to 2.86 and 1 at 3.47 Å) and 4 Pd (1 at 2.93, 2 at 3.02 and 1 at 3.09 Å)", "Ge": "6 Pd at 2.51 to 2.67 Å and 2 Bi at 3.17 Å", "Bi": "6 Pd (5 at 2.78 to 2.86 and 1 at 3.47 Å) and 1 Ge at 3.17 Å"}, "shortest_distances_of_other_pairs_Å": {"Bi–Bi": 3.66}, "lowest_mixture_of_other_formulas": [{"formula": "PdBi2", "space_group": "Fm-3m", "share_of_atoms": 0.5, "formation_energy_eV_per_atom": -0.214, "structure_is_from": "Alexandria"}, {"formula": "Pd2Ge", "space_group": "P-62m", "share_of_atoms": 0.5, "formation_energy_eV_per_atom": -0.522, "structure_is_from": "the Materials Project"}], "energy_above_that_mixture_meV_per_atom": 40}, "notes_on_the_results": {"notes": ["The values with spin–orbit coupling rest on a further run, with no atom moved. All the others leave it out. In our tests on four compounds of Pb, formation energies lay 0.12 eV per atom below measured enthalpies on average without the coupling, and 0.03 below with it. The coupling's change in the states at the Fermi level is only rough, above all near a band's edge, since its tetrahedra aren't corrected for the bands' curvature.", "The PdBi₂ in the mixture lies 18 meV per atom below a measured form, which is in space group C2/m (COD 9012855).", "No lower state came from starting with parallel spins."]}, "run_times": {"relaxation_and_ground_state": ["The learned potential PET-MAD, first guess at the structure, which DFT may not use (12 atoms): 15 s on 4 vCPUs (AMD EPYC).", "r²SCAN single point, 5 runs (12 atoms): from 37 s (120 k-points, light settings) to 1.8 min (360 k-points) on 4 vCPUs (Intel Xeon), summing to 5.2 min.", "r²SCAN relaxation (12 atoms, 160 k-points, 5 steps): 10 s on 16 vCPUs (AMD EPYC).", "r²SCAN single point with band energies (12 atoms, 200 k-points, bands at 172 k-points): 16 s on 16 vCPUs (AMD EPYC).", "r²SCAN single point with density of states (12 atoms, 90 k-points, 720-point k-mesh for the density of states): 12 s on 16 vCPUs (AMD EPYC).", "r²SCAN+SOC single point with density of states (12 atoms, 90 k-points, 720-point k-mesh for the density of states): 65 s on 16 vCPUs (Intel Xeon).", "Together these used 49 vCPU-minutes."]}}